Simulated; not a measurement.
{"formula": "Al2Si2O7", "space_group": "C2/c", "property": "point defect", "of": {"defect": "Si vacancy"}, "method": {"name": "HSE06 supercell at one k-point, with the atoms held where r²SCAN left them after a search in PBEsol, and corrected for its size", "program": "VASP 6.6.1, with our DFT code for the band gap and the permittivities, and pydefect 0.10.1 for the correction", "known_error": "This sort of defect wasn't checked systematically, but donors' levels deeper than 0.1 eV were 0.3 eV from measured ones on average, and anion vacancies' 0.5 eV."}, "notes": ["Charges from +2 to −4 were calculated, in a supercell of 88 atoms whose images lie 9.5 Å apart. There, at one mean-value k-point, away from Γ, VASP relaxed 61 defect structures with PBEsol, and then, with r²SCAN, the best at each charge that the defect held. A relaxation stops, often at its first step in the second functional, once it is predicted to gain under 4 meV more in the first or 8 meV in the second, and that gain is counted. One that runs out of steps may have up to 50 meV left. The size correction (after Kumagai and Oba) uses a static permittivity of 5.7 to 7.1 by axis.", "Each charge's spin was chosen at a k-point that splits degenerate levels, and in PBEsol unless another came close there, so a higher one may be the true one. Only the nearest neighbours are listed, so longer bonds may be left out.", "The remaining notes are on the crystal's structure and ground state.", "The gap in r²SCAN is typically 20 to 30% too narrow, by our tests."], "caution": "Some of these results are doubtful; see the notes after them.", "structure": {"cell": {"a": 6.91, "b": 7.656, "c": 9.4, "beta": 111.5}, "sites": [["Al", "8f", 0.1753, 0.0743, 0.4782], ["Si", "8f", 0.2386, 0.2533, 0.7953], ["O", "4e", 0, 0.6817, 0.25], ["O", "8f", 0.1078, 0.0901, 0.1055], ["O", "8f", 0.2144, 0.4209, 0.106], ["O", "8f", 0.2192, 0.2685, 0.366]], "relaxed_in": "r²SCAN", "starting_structure": "a calculated one from the Materials Project"}, "values": {"host_band_gap_eV": 7.19, "stable_charges": [2, 0, -2, -3, -4], "further_charges_may_be_stable": true, "transition_levels": [{"charges": "+2/0", "above_valence_band_eV": 1.69, "below_conduction_band_eV": 5.5}, {"charges": "0/-2", "above_valence_band_eV": 3.33, "below_conduction_band_eV": 3.86}, {"charges": "-2/-3", "above_valence_band_eV": null, "below_conduction_band_eV": null}, {"charges": "-3/-4", "above_valence_band_eV": null, "below_conduction_band_eV": null}]}, "ground_state": {"method": "r²SCAN", "program": "our DFT code", "energy_above_hull_meV_per_atom": 8, "magnetic_order": "none"}, "notes_on_the_results": {"notes": ["VASP then ran HSE06 on seven of the defect's structures and on the perfect cell, with the atoms held. Those are the states that were stable in r²SCAN or might become so, and the hybrid hasn't tested any other charge. The valence-band top is the perfect cell's highest level, moved by r²SCAN's step from its k-point to the true top, and the gap of 7.2 eV is HSE06's by our DFT code.", "A hybrid can put a charge's structures and spins in another order than r²SCAN does, and tends to favour bonds between anions. So any other one that r²SCAN had relaxed was to be repeated too, if by r²SCAN's differences of energy it would come within 0.2 eV of being stable in HSE06, or within 0.8 eV where it has more such bonds than r²SCAN's choice. That added one run, at a charge of −2, but that changes none of the stable states.", "As the Fermi level rises through the gap, the defect's charge goes from +2 to 0, then −2, then −3, then −4. (+2/0) lies 1.69 eV above the valence-band top and 5.50 eV below the conduction-band bottom. It takes more than one electron at once, but there the charge +1 lies 0.01 eV higher, so near that a negative U isn't shown. (0/−2) lies 3.33 eV above the valence-band top and 3.86 eV below the conduction-band bottom. It takes more than one electron at once, but there the charge −1 lies 0.02 eV higher, so near that a negative U isn't shown.", "At a charge of −4, one Al atom nearby moves 1.0 Å towards the site, and then has 4 O at 1.74 to 1.94 Å. At a charge of −3, with one unpaired electron and 89% of the atoms' spin on one O, one Al atom nearby moves 1.5 Å towards the site, and then has 4 O at 1.69 to 1.96 Å. At a charge of −2, with two unpaired electrons and 90% of the atoms' spin on three O, one Al atom nearby moves 1.4 Å towards the site, and then has 4 O at 1.74 to 1.88 Å. At a charge of 0, one Al atom nearby moves 1.5 Å towards the site, and then has 4 O at 1.73 to 1.92 Å, and 3 atoms have between them formed 2 O–O bonds of 1.44 to 1.48 Å. At a charge of +2, one O atom nearby moves 1.3 Å towards the site, and then has 2 O at 1.38 to 1.45 Å, while one other O atom moves 1.2 Å towards the site, and 4 atoms have between them formed 3 O–O bonds of 1.38 to 1.45 Å.", "At a charge of +2, HSE06 leaves a force of 1.1 eV/Å, net of any in the perfect cell, on an atom, so that state might gain up to some tenths of an eV by relaxing.", "At a charge of +2 and 0 at least one starting structure didn't settle, or rearranged the whole cell, and is left out. At a charge of −2 or above, the vacancy's holes can bond the anions around it in many ways. So further starting structures brought those anions together, or moved one towards the empty site. The most promising new structures, if any, were also relaxed in r²SCAN, and count where it finds them clearly lower. A still lower one isn't ruled out.", "The study in r²SCAN has these doubts, which the hybrid hasn't tested. With the Fermi level at the conduction-band bottom, Al on Si's site and a distant vacancy of Al together may cost less, so there this vacancy may turn into such a pair.", "HSE06 often makes so wide a gap too narrow, by a few tenths of an eV or, in the widest, by over 2 eV, so levels may lie further from one edge or both than is given, and one just inside the true gap may be missed.", "Separate calculations, on this crystal or similar ones, suggest that, at a charge of −2, −3 or −4, the vacancy may have a lower structure than this search found, in which an atom of another element has left its own site for the empty one. So the values that this is estimated to change most aren't given, and others may be off by some tenths of an eV. The other values and notes are for the structures that were found, which may persist behind a barrier that wasn't calculated."]}, "run_times": {"this_property": ["Our DFT code, r²SCAN single point (22 atoms, 45 k-points): 8 s on 4 vCPUs (AMD EPYC).", "Our DFT code, HSE06 single point (22 atoms, 30 k-points): 32 s on 16 vCPUs (AMD EPYC).", "Our DFT code, r²SCAN single point with band energies (22 atoms, 108 k-points, bands at 4 k-points): 6 s on 16 vCPUs (AMD EPYC).", "Our DFT code, r²SCAN DFPT Γ-point phonons, permittivity and Born charges with their ground state (22 atoms, 45 k-points, further k-points of its own for the field's response): 4 s on one H100 GPU.", "pydefect, finite-size charge corrections, 58 runs: 1 to 5 s each on 4 vCPUs, summing to 2.9 min.", "Its runs, timed or not, include those on the perfect crystal, and the semilocal search for the defect's structures."]}}